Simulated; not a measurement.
{"formula": "Pb2CoNpO8", "space_group": "Cmmm", "property": "orbital make-up of the electronic states", "method": {"name": "r²SCAN+U (U = 2.3 eV on Co and 1 eV on Np), with Löwdin's projections of the states", "program": "dft", "known_error": "We haven't tested it with a U on an f shell, and without a U another choice of orbitals often changes a share by 10 to 60% of itself, and typically moves a centre by 0.1 eV, or by 0.3 for an early metal's d and 0.7 for a metal's p."}, "notes": ["The DFT code projects the states on free atoms' orbitals, made orthogonal by Löwdin's method, and our own script averages over energy, so counts and shares are approximate.", "A shell's centre is the mean energy of the middle 80% of its filled states, over all its element's atoms, and its marks are the means around their 10% and 90% points. Its count includes its share of the bonds, so a formally empty shell has one too.", "What a shell has below the lowest energy that is counted, as in the 2s bands of N, O and F, is left out, so its count can be short.", "Energies are from the valence-band top, and states are counted down to −12 eV, or −17 for Pb 6s. A shell may have gaps between its marks, so its centre is a mean and needn't be a level. Weight in a distant band can pull a mark far out, and the centre too.", "The U lowers the filled states of the shell that it acts on and raises the empty ones, so these figures depend on its size.", "In reality the 5f states of Np are much changed by spin–orbit coupling and by correlation, which are left out, so their figures are only a rough guide.", "The shares of the highest filled and the lowest empty state are means over any states that are degenerate with them. Those within 0.3 eV can differ, since a flatter band nearby can outweigh that state.", "The rest of the states lies in shells that aren't named, such as most elements' outer s, or in no orbital, as between the atoms. Most metals' empty p shells aren't projected on, so their neighbours' counts and shares take in part of that weight.", "The d shell of Np is wide enough to take in part of the neighbours' states, so its weight in the filled states can be too high.", "These states are calculated without spin–orbit coupling, which would split Pb 6p.", "The remaining notes are on the crystal's structure and ground state.", "The ground state's moments on neptunium are the spins alone, without the orbital moments that spin–orbit coupling brings. The real moments on neptunium, and their order, may be quite different, or they may vanish.", "In our tests on oxides, the gap in r²SCAN with a U missed measured ones by 0.5 eV on average, and was about as often too wide as too narrow.", "r²SCAN+U can choose the wrong magnetic order, or give one to a crystal that really has none."], "caution": "The crystal's structure or ground state is in some doubt; see the notes after the results.", "values": {"filled_shells": {"Pb 6s": {"electrons_per_atom": 0.9, "centre_eV": -7.35, "lower_mark_eV": -9.3, "upper_mark_eV": -5.0}, "Pb 6p": {"electrons_per_atom": 0.8, "centre_eV": -3.82, "lower_mark_eV": -5.1, "upper_mark_eV": -1.8}, "Co 3d": {"electrons_per_atom": 7.1, "centre_eV": -2.39, "lower_mark_eV": -4.7, "upper_mark_eV": -0.2}, "Np 6d": {"electrons_per_atom": 1.6, "centre_eV": -3.69, "lower_mark_eV": -5.6, "upper_mark_eV": -2.0}, "Np 5f": {"electrons_per_atom": 3.5, "centre_eV": -1.76, "lower_mark_eV": -3.7, "upper_mark_eV": -0.6}, "O 2p": {"electrons_per_atom": 4.8, "centre_eV": -2.53, "lower_mark_eV": -5.1, "upper_mark_eV": -0.9}}, "shares_within_0.3_eV_of_the_valence_band_top_percent": {"Co 3d": 54, "O 2p": 38, "Np 5f": 4, "Pb 6p": 1, "the rest": 3}, "shares_within_0.3_eV_of_the_conduction_band_bottom_percent": {"Np 5f": 37, "O 2p": 24, "Pb 6s": 24, "Co 3d": 2, "Np 6d": 1, "Pb 6p": 1, "the rest": 11}, "shares_of_the_highest_filled_state_percent": {"Co 3d": 64, "O 2p": 33, "Np 6d": 1, "the rest": 1}, "shares_of_the_lowest_empty_state_percent": {"Np 5f": 30, "O 2p": 26, "Pb 6s": 25, "Co 3d": 2, "the rest": 17}}, "structure": {"cell": {"a": 7.045, "b": 7.092, "c": 6.495}, "sites": [["Pb", "4k", 0, 0, 0.2415], ["Co", "2b", 0.5, 0, 0], ["Np", "2c", 0.5, 0, 0.5], ["O", "4g", 0.2059, 0, 0], ["O", "4h", 0.1933, 0, 0.5], ["O", "8n", 0, 0.3144, 0.2636]], "relaxed_in": "r²SCAN+U (U = 2.3 eV on Co and 1 eV on Np)", "starting_structure": "a calculated one from the Alexandria database"}, "ground_state": {"method": "r²SCAN+U", "program": "dft", "energy_above_hull_meV_per_atom": 60, "magnetic_order": "antiferromagnetic"}, "notes_on_the_results": {"notes": ["The remaining notes are on the crystal's structure and ground state.", "The electrons with a U may settle in several states, and this is the lowest that a search found in this cell."]}, "run_times": {"this_property": ["r²SCAN+U single point with density of states (24 atoms, 60 k-points, 594-point k-mesh for the density of states, spin-polarised): 4.5 min on 16 vCPUs (Intel Xeon)."]}}